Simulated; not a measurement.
{"formula": "AgSi23", "space_group": "Pm-3n", "property": "relaxed structure and formation energy", "method": {"name": "r²SCAN", "program": "dft", "known_error": "On alloys and other crystals with few anions or none in our tests, it missed measured formation enthalpies by 0.05 eV per atom and volumes by 1.5% on average. Its competing phases and elements may have used any of our builds. Put on one zero, their energies agreed within 0.13 meV per atom in nine of ten, but about one magnetic run in fifty ended in another state."}, "notes": ["A learned potential took the relaxation's first steps, and DFT finished it. No distortion of lower symmetry was looked for, except any that an order of spins or orbitals brings, so the crystal may be unstable against one.", "The hull is built from a list of measured and predicted phases of these elements, in the same method. Most of those were relaxed by a learned potential and then loosely by DFT, which in a few left the potential's cell as it was.", "In our tests the cohesive energies of 22 transition metals missed by 0.4 eV per atom on average, and a compound carries its elements' errors in proportion.", "The states at the Fermi level are averaged over about 0.1 eV.", "A label such as Si1 counts that element's sites, in the structure's order.", "The formation energy is relative to fcc Ag and diamond Si.", "Our list of phases has no other structure of this formula, so none was compared."], "values": {"formation_energy_eV_per_atom": 0.136, "energy_above_hull_meV_per_atom": 136, "cohesive_energy_eV_per_atom": 4.46, "band_gap_eV": 0.0, "states_at_fermi_level_per_eV_per_atom": 0.11, "unenhanced_sommerfeld_coefficient_mJ_per_K2_per_mol_of_atoms": 0.25, "density_g_per_cm3": 2.37, "volume_Å3_per_atom": 22.04, "magnetic_order": "none", "dimensions_of_bonding": 3, "is_polar": false, "nearest_neighbours_Å": {"Si–Si": 2.36, "Ag–Si": 3.23}, "neighbours": {"Ag": "20 Si (8 at 3.23 and 12 at 3.36 Å)", "Si1": "4 Si at 2.38 Å [tetrahedron]", "Si2": "4 Si (3 at 2.36 and 1 at 2.37 Å) and 1 Ag at 3.23 Å", "Si3": "4 Si (2 at 2.36 and 2 at 2.38 Å) and 1 Ag at 3.36 Å"}, "lowest_mixture_of_other_formulas": [{"formula": "Si", "share_of_atoms": 0.958}, {"formula": "Ag", "share_of_atoms": 0.042}], "energy_above_that_mixture_meV_per_atom": 136}, "structure": {"cell": {"a": 10.19}, "sites": [["Ag", "2a", 0, 0, 0], ["Si", "6c", 0.25, 0, 0.5], ["Si", "16i", 0.1828, 0.1828, 0.1828], ["Si", "24k", 0, 0.3083, 0.1169]], "relaxed_in": "r²SCAN", "before_relaxation": {"source": "a calculated one from the Alexandria database", "space_group": "Pm-3n", "cell": {"a": 10.225}, "sites": [["Ag", "2a", 0, 0, 0], ["Si", "6c", 0.25, 0, 0.5], ["Si", "16i", 0.1827, 0.1827, 0.1827], ["Si", "24k", 0, 0.3083, 0.1169]]}}, "notes_on_the_results": {"notes": ["No lower state came from starting with parallel or opposed spins.", "Its Fermi level lies about 0.5 eV above a gap of about 0.4 eV, with 2 electrons between them for every 48 atoms."]}, "run_times": {"relaxation_and_ground_state": ["The learned potential PET-MAD, first guess at the structure, which DFT may not use (48 atoms): 13 s on 4 vCPUs (AMD EPYC).", "r²SCAN single point, 6 runs: from 7 s (48 atoms, 32 k-points, light settings) to 58 s (96 atoms, 16 k-points, spin-polarised, light settings) on 16 vCPUs (Intel Xeon), summing to 2.5 min.", "r²SCAN relaxation, 2 runs (48 atoms): 13 s (54 k-points, 4 steps) and 22 s (5×5×5 k-mesh, 2 steps) on 16 vCPUs (Intel Xeon).", "r²SCAN single point with band energies (48 atoms, 54 k-points, bands at 19 k-points): 22 s on 16 vCPUs (Intel Xeon).", "Together these used 56 vCPU-minutes."]}}